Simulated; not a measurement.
{"formula": "CoGeTe", "space_group": "Pbca", "property": "point defect", "of": {"defect": "Co vacancy"}, "method": {"name": "HSE06 supercell at one k-point, with the atoms held where r²SCAN left them after a search in PBEsol, and corrected for its size", "program": "VASP 6.6.1, with our DFT code for the band gap and the permittivities, and pydefect 0.10.1 for the correction"}, "notes": ["VASP then ran HSE06 on three of the defect's structures and on the perfect cell, with the atoms held. Those are the states that were stable in r²SCAN or might become so, and the hybrid hasn't tested any other charge. The valence-band top is the perfect cell's highest level, moved by r²SCAN's step from its k-point to the true top, and the gap of 0.8 eV is HSE06's by our DFT code. These values leave out spin–orbit coupling, which hardly changes the ground state's gap."], "caution": "Some of these results are doubtful; see the notes after them.", "structure": {"cell": {"a": 6.168, "b": 6.208, "c": 11.128}, "sites": [["Co", "8c", 0, 0.1105, 0.1108], ["Ge", "8c", 0.1631, 0.2256, 0.9315], ["Te", "8c", 0.1184, 0.0093, 0.6755]], "relaxed_in": "r²SCAN", "starting_structure": "a calculated one from the Materials Project"}, "values": {}, "ground_state": {"method": "r²SCAN", "program": "our DFT code", "energy_above_hull_meV_per_atom": 18, "magnetic_order": "none"}, "notes_on_the_results": {"notes": ["Charges from +3 to −1 were calculated, in a supercell of 96 atoms whose images lie 12.4 Å apart. There, at one mean-value k-point, away from Γ, VASP relaxed ten defect structures with PBEsol, and then, with r²SCAN, the best at each charge that the defect held. A relaxation stops, often at its first step in the second functional, once it is predicted to gain under 4 meV more in the first or 8 meV in the second, and that gain is counted. One that runs out of steps may have up to 50 meV left. The size correction (after Kumagai and Oba) uses a static permittivity of 31 to 33 by axis, from our DFT code's perturbation theory with r²SCAN. That functional gives this crystal a direct gap of only 0.34 eV, so the permittivity is a rough one, from a coarse k-mesh that avoids the points of high symmetry.", "Its levels in HSE06 aren't settled, since not every run finished soundly.", "Counting from the valence-band top, the study from r²SCAN's energies, in the same gap, has (+1/0) at 0.31 eV.", "These further numbers aren't settled. By HSE06's own states, at +1 and −1, (+1/−1) lies 0.36 eV above the valence-band top. The energy of so spread a hole depends on the cell. At its one k-point, the perfect crystal's highest filled level lies 0.15 eV below the valence-band top, and the hole gains up to 0.08 eV by exchange with itself.", "The remaining notes are on the crystal's structure and ground state.", "The ground state's band edges weren't searched for again with spin–orbit coupling, so its gap with that may be too wide.", "In r²SCAN, a gap as narrow as this crystal's is often half the real one, or less."], "on_the_method": {"known_error": "This sort of defect wasn't checked systematically, but donors' levels deeper than 0.1 eV were 0.3 eV from measured ones on average, and anion vacancies' 0.5 eV."}}, "run_times": {"this_property": ["Our DFT code, r²SCAN single point (24 atoms, 24 k-points): 14 s on 4 vCPUs (AMD EPYC).", "Our DFT code, HSE06 single point with band energies, 3 runs (24 atoms, 54 k-points): from 6.4 min (bands at 4 k-points) to 9.2 min (bands at 10 k-points) on 32 vCPUs (AMD EPYC), summing to 24 min.", "Our DFT code, HSE06 single point (24 atoms, 54 k-points): 3.9 min on 32 vCPUs (AMD EPYC).", "Our DFT code, r²SCAN single point with band energies (24 atoms, 75 k-points, bands at 4 k-points): 10 s on 16 vCPUs (AMD EPYC).", "Our DFT code, r²SCAN DFPT permittivity and Born charges with their ground state (24 atoms, 18 k-points): 14 min on 16 vCPUs (AMD EPYC).", "Our DFT code, r²SCAN DFPT Γ-point phonons with their ground state (24 atoms, 18 k-points): 1.7 h on 16 vCPUs (AMD EPYC).", "pydefect, finite-size charge corrections, 12 runs: 2 to 3 s each on 4 vCPUs, summing to 30 s.", "Its runs, timed or not, include those on the perfect crystal, and the semilocal search for the defect's structures."]}}